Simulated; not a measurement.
{"formula": "Y11Au4In9", "space_group": "Cmmm", "property": "Bader charges", "method": {"name": "r²SCAN, with Bader's analysis of the density", "program": "our DFT code", "known_error": "In our tests on over 100 crystals, our DFT code's and VASP's mean charges of an element differed by 0.01 e in the median, and by about 0.3 e at most, in perchlorates, where our DFT code's match a calculation with all the electrons."}, "notes": ["Sites are numbered by element in the order of the structure's list, and are given only where an element's atoms differ by 0.05 e or more.", "A Bader charge is not an oxidation state: in a salt it's usually smaller, and in an alloy it also counts how the atoms share the space.", "Our own script averages the atoms' charges, and gives any maximum of the density on a bond between two like atoms of a non-metal or metalloid to those atoms.", "Electrons between the atoms, as in an electride, count as an atom's unless the density has a maximum there.", "The values leave out spin–orbit coupling."], "caution": "The crystal's structure or ground state is in some doubt; see the notes after the results.", "structure": {"cell": {"a": 14.668, "b": 22.12, "c": 3.726}, "sites": [["Y", "2a", 0, 0, 0], ["Y", "4g", 0.3038, 0, 0], ["Y", "4i", 0, 0.1611, 0], ["Y", "4i", 0, 0.3692, 0], ["Y", "8p", 0.2406, 0.1724, 0], ["Au", "8q", 0.1512, 0.3999, 0.5], ["In", "2c", 0.5, 0, 0.5], ["In", "8q", 0.106, 0.2609, 0.5], ["In", "8q", 0.1413, 0.0726, 0.5]], "relaxed_in": "r²SCAN", "starting_structure": "a calculated one from the Alexandria database"}, "values": {"mean_charges_e": {"Y": 1.55, "Au": -1.82, "In": -1.09}, "charges_of_unlike_sites_e": {"Y1": 1.42, "Y2": 1.71, "Y3": 1.38, "Y4": 1.71, "Y5": 1.51, "In1": -0.39, "In2": -1.19, "In3": -1.15}, "mean_basin_volumes_Å3": {"Y": 17.4, "Au": 29.7, "In": 32.7}}, "ground_state": {"method": "r²SCAN", "program": "our DFT code", "energy_above_hull_meV_per_atom": 0, "magnetic_order": "ferromagnetic", "kind_of_order_is_decided_in_this_method": false}, "notes_on_the_results": {"notes": ["The remaining notes are on the crystal's structure and ground state.", "The magnetic order is undecided, since the lowest states are too close to rank with confidence. DFT often gives a metal weak moments that the real one lacks, so this one's may not be real."]}, "run_times": {"this_property": ["Our DFT code, r²SCAN single point with Bader charges (24 atoms, 168 k-points, spin-polarised): 61 s on 16 vCPUs (AMD EPYC)."]}}